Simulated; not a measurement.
{"formula": "Gd2Ir3Al9", "space_group": "Cmcm", "property": "surface energy and work function", "of": {"face": "(1 0 0)", "termination": "GdIrAl2, with Al at 0.81 Å beneath it as cut"}, "method": {"name": "r²SCAN on a slab", "program": "dft", "known_error": "In our r²SCAN tests on four faces of Fe and Ni, work functions were 0.25 to 1.0 eV too low, and Fe's mean surface energy matched measurement; other magnets' are untested."}, "notes": ["The slab was started in the crystal's magnetic order, and no other was tried at the face.", "The surface stress is rough: in our test on one face of a metal, it went from 0.8 to 1.9 N/m with the mesh and the thickness.", "The moments are sizes, for each element's outermost atoms, however deep those lie. Each is within a sphere whose radius is about 0.4 of its atom's shortest bond, so a change in that bond at the face changes the value by that alone.", "The cut breaks 16.7 Gd–Al (3.05 to 3.16 Å), 11.1 Gd–Ir (3.45 Å), 11.1 Ir–Al (2.55 Å) and 5.6 Al–Al (2.85 Å) bonds per nm², for the two new faces together.", "The slab is bare and stoichiometric. A learned potential (PET-OMat, with Tb for Gd) chose its cut and starting positions, from which r²SCAN relaxed it. A reconstruction may have been missed, and no other thickness was tried.", "The values leave out spin–orbit coupling.", "The remaining notes are on the crystal's structure and ground state.", "r²SCAN can choose the wrong magnetic order in a metal."], "caution": "The crystal's structure or ground state is in some doubt; see the notes after the results.", "structure": {"cell": {"a": 13.003, "b": 7.588, "c": 9.464}, "sites": [["Gd", "8g", 0.1618, 0.167, 0.25], ["Ir", "4a", 0, 0, 0], ["Ir", "8e", 0.3283, 0, 0], ["Al", "4c", 0, 0.8699, 0.25], ["Al", "8f", 0, 0.3337, 0.0473], ["Al", "8g", 0.1042, 0.5565, 0.25], ["Al", "16h", 0.1668, 0.1685, 0.5734]], "relaxed_in": "r²SCAN", "starting_structure": "a calculated one from the Materials Project", "slab": {"atoms": 56, "thickness_A": 13.0, "surface_cell": {"a": 7.59, "b": 9.46, "gamma": 90.0}}}, "values": {"surface_energy_J_per_m2": 1.83, "work_function_eV": 4.14, "tensile_surface_stress_averaged_over_directions_N_per_m": 1.6, "outer_atoms_move_out_from_slab_middle_A": {"Gd": 0.1, "Al": 0.02, "Ir": -0.16}, "moment_within_spheres_of_topmost_atoms_μB": {"Gd": 7.15}, "their_moment_within_spheres_in_the_crystal_μB": {"Gd": 7.13}}, "ground_state": {"method": "r²SCAN", "program": "dft", "energy_above_hull_meV_per_atom": 0, "magnetic_order": "antiferromagnetic", "kind_of_order_is_decided_in_this_method": false}, "notes_on_the_results": {"notes": ["The remaining notes are on the crystal's structure and ground state.", "The magnetic order is undecided, since the lowest states are too close to rank with confidence."]}, "run_times": {"this_property": ["The learned potential PET-OMat, first guess at the structure, which DFT may not use (56 atoms): 13 s on 4 vCPUs (Intel Xeon).", "The learned potential PET-OMat, screening and relaxations of candidate slabs, 7 runs: from 10 s (at most 96 atoms) to 5.7 min (at most 171 atoms, 10 faces) on 16 vCPUs, summing to 11 min.", "r²SCAN relaxation in a fixed cell, 3 runs (spin-polarised, cell with vacuum, 5 steps): from 2.0 min (56 atoms, 20 k-points) to 3.6 min (112 atoms, 15 k-points) on 16 vCPUs (AMD EPYC), summing to 8.1 min.", "r²SCAN single point, 6 runs (spin-polarised): from 1.9 min (56 atoms, 280 k-points) to 9.4 min (112 atoms, 40 k-points, cell with vacuum) on 16 vCPUs, summing to 24 min.", "Together these used 11 vCPU-hours.", "These runs were for 3 cuts of its faces together."]}}